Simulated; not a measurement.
{"formula": "Ag3Cl2F", "space_group": "I4/mmm", "property": "Bader charges", "method": {"name": "r²SCAN, with Bader's analysis of the density", "program": "our DFT code", "known_error": "In our tests on over 100 crystals, our DFT code's and VASP's mean charges of an element differed by 0.01 e in the median, and by about 0.3 e at most, in perchlorates, where our DFT code's match a calculation with all the electrons."}, "notes": ["A Bader charge is not an oxidation state: in a salt it's usually smaller, and in an alloy it also counts how the atoms share the space.", "Our own script averages the atoms' charges, and gives any maximum of the density on a bond between two like atoms of a non-metal or metalloid to those atoms.", "The remaining notes are on the crystal's structure and ground state.", "r²SCAN puts Cu's and Ag's filled d levels too high, so such a compound's gap is typically 1 to 2 eV too narrow, and can close."], "values": {"mean_charges_e": {"Ag": 0.66, "Cl": -0.59, "F": -0.78}, "mean_basin_volumes_Å3": {"Ag": 19.0, "Cl": 22.4, "F": 13.6}}, "structure": {"cell": {"a": 3.843, "c": 15.645}, "sites": [["Ag", "2a", 0, 0, 0], ["Ag", "4e", 0, 0, 0.3487], ["Cl", "4e", 0, 0, 0.1629], ["F", "2b", 0, 0, 0.5]], "relaxed_in": "r²SCAN", "starting_structure": "a calculated one, made by putting other elements into a structure from the Materials Project or the Crystallography Open Database and relaxing it with the learned potential PET-OMat"}, "ground_state": {"method": "r²SCAN", "program": "our DFT code", "energy_above_hull_meV_per_atom": 15, "magnetic_order": "none"}, "run_times": {"this_property": ["Our DFT code, r²SCAN single point with Bader charges (6 atoms, 400 k-points): 4 s on 4 vCPUs (AMD EPYC)."]}}